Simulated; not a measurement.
{"formula": "Tl2MnUTe4", "space_group": "P2/m", "property": "Bader charges", "method": {"name": "r²SCAN+rVV10, with Bader's analysis of the density", "program": "our DFT code", "known_error": "In our tests on over 100 crystals, our DFT code's and VASP's mean charges of an element differed by 0.01 e in the median, and by about 0.3 e at most, in perchlorates, where our DFT code's match a calculation with all the electrons."}, "notes": ["A Bader charge is not an oxidation state: in a salt it's usually smaller, and in an alloy it also counts how the atoms share the space.", "Our own script averages the atoms' charges, and gives any maximum of the density on a bond between two like atoms of a non-metal or metalloid to those atoms.", "Electrons between the atoms, as in an electride, count as an atom's unless the density has a maximum there.", "The values leave out spin–orbit coupling.", "The remaining notes are on the crystal's structure and ground state.", "A partly filled 5f shell has several states in r²SCAN, and a calculation can end in one that is up to 0.1 eV per atom above the lowest, with another gap and another ranking of the magnetic orders. In our tests, r²SCAN's volumes for metals with moments on uranium ran from 4% too small to 7% too large.", "DFT can miss strong correlation in the 5f bands of uranium, so the real states at the Fermi level may be quite different.", "r²SCAN+rVV10 can give a metal moments that are too large, or that the real one lacks, and can choose the wrong order."], "caution": "The crystal's structure or ground state is in some doubt; see the notes after the results.", "values": {"mean_charges_e": {"Tl": 0.47, "Mn": 1.03, "U": 1.71, "Te": -0.92}, "mean_basin_volumes_Å3": {"Tl": 31.7, "Mn": 14.8, "U": 22.9, "Te": 39.7}}, "structure": {"cell": {"a": 7.405, "b": 4.341, "c": 8.463, "beta": 107.24}, "sites": [["Tl", "1a", 0, 0, 0], ["Tl", "1e", 0.5, 0.5, 0], ["Mn", "1f", 0, 0.5, 0.5], ["U", "1g", 0.5, 0, 0.5], ["Te", "2m", 0.2234, 0, 0.7025], ["Te", "2n", 0.2547, 0.5, 0.2843]], "relaxed_in": "r²SCAN+rVV10", "starting_structure": "a calculated one from the Alexandria database"}, "ground_state": {"method": "r²SCAN+rVV10", "program": "our DFT code", "energy_above_hull_meV_per_atom": 27, "magnetic_order": "ferromagnetic", "kind_of_order_is_decided_in_this_method": false}, "notes_on_the_results": {"notes": ["The remaining notes are on the crystal's structure and ground state.", "The ground state's moments on uranium are the spins alone, without the orbital moments that spin–orbit coupling brings. The real moments on uranium, and their order, may be quite different, and in many such metals they vanish.", "The magnetic order is undecided, since the lowest states are too close to rank with confidence."]}, "run_times": {"this_property": ["Our DFT code, r²SCAN+rVV10 single point with Bader charges (8 atoms, 400 k-points, spin-polarised): 2.0 min on 16 vCPUs (Intel Xeon)."]}}